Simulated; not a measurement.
{"title": "First ligand exchange, on AlN(10-10), with one NH₂ on each top Al and one H on each top N: AlMe₃ monomer binds at N–H and loses Me as CH₄", "sort": "first ligand exchange", "process": "Steps of this sort occur in a precursor's half-cycle of atomic layer deposition. These molecules and this surface are one of many combinations that were calculated for comparison, and need not be a working process.", "equation": "N–H* + AlMe₃ → N–AlMe₂* + CH₄", "notation": "A star marks what is bound to the surface. Me is methyl. AlMe₃ arrives as a monomer. Such compounds can form dimers or chains, and the energies leave out what it takes to part those.", "surface": "AlN(10-10), with one NH₂ on each top Al and one H on each top N", "molecules": ["AlMe₃, trimethylaluminium (TMA)", "CH₄, methane"], "series": [{"series": "on several surfaces: AlMe₃ monomer binds at X–H and loses Me as CH₄", "what_changes": "the surface", "here": "AlN(10-10), with one NH₂ on each top Al and one H on each top N"}, {"series": "on AlN(10-10), with one NH₂ on each top Al and one H on each top N: MMe₃ binds at N–H and loses Me as CH₄", "what_changes": "the central atom M", "here": "Al (monomer)"}, {"series": "on AlN(10-10), with one NH₂ on each top Al and one H on each top N: AlL₃ binds at N–H and loses L as HL", "what_changes": "the ligand L", "here": "Me (monomer)"}, {"series": "on AlN(10-10), with one NH₂ on each top Al and one H on each top N: a precursor of Al binds at N–H and loses Me as CH₄", "what_changes": "the rest of the precursor", "here": "AlMe₃ monomer"}, {"series": "on AlN(10-10), with one NH₂ on each top Al and one H on each top N: AlMe₃ monomer loses one Me after another, the first as it arrives from the gas", "what_changes": "the number of ligands already lost", "here": 0}], "method": {"slab": "The slab was cut from the bulk crystal, with 4 bilayers and the same ending on its back. That and the lowest 2 bilayers are held. The best arrangements from annealing with the learned potential PET-MAD-S were at most 0.01 eV lower in DFT. The cell has r²SCAN+rVV10's own lattice constants. For this record DFT relaxed all but the 72 held atoms of the slab's 144 (Al₄₈N₆₀H₃₆), in a periodic cell of 10.56 by 9.95 Å at 118° (0.93 nm²) that is 30 Å high.", "dft": "Plane-wave PAW DFT in our DFT code, with a cutoff of 510 eV (around which the plane waves fade out), the Γ point alone, Gaussian smearing of 0.01 eV and a dipole correction. Each gas is one molecule in a box, at the same cutoff. Structures were converged on r²SCAN+rVV10's own forces, to 0.03 eV/Å unless a doubt says otherwise, by our optimiser, in which a learned potential only chooses the next point. Each energy is then a single point with a search for lower electronic states, magnetic ones included. The values in HSE06-D3(BJ), rev-vdW-DF2, RPBE and ωB97M-V are such single points on r²SCAN+rVV10's structures, and not those methods' own minima or saddles. RPBE has no dispersion term, so can put a state that dispersion binds, as it does a large adsorbed molecule, far too high.", "search": "Paths were searched with the potential PET-MAD (PET-MAD-S 1.6, learned from r²SCAN without spin), with D3(BJ) added. From 28 choices of reacting atoms it relaxed 224 poses with the bonds half made, tried to climb from 32 of them to saddles, and drove the bonds from 20 other starts, and found 25 paths, repeats included. The choices were of these sorts: at an NH₂ bonded to one Al, with that group's own hydrogen; at an NH bonded to three Al, with that group's own hydrogen; at an NH₂ bonded to one Al, with the proton of a neighbour, an NH₂ bonded to one Al; at an NH bonded to three Al, with the proton of a neighbour, an NH₂ bonded to one Al; at an NH₂ bonded to one Al, with the proton of a neighbour, an NH bonded to three Al; at an NH bonded to three Al, with the proton of a neighbour, an NH bonded to three Al; at an NH bonded to three Al, with that group's own hydrogen, from a start that also touches an NH₂ bonded to one Al; at an NH₂ bonded to one Al, with that group's own hydrogen, from a start that also touches an NH bonded to three Al; and 2 more. A second learned potential made 172 further searches for saddles and relaxed 200 poses of the adsorbed gas. The path that is given began as the second potential's proposal. 8 of the lowest paths were then tried in DFT. The record gives one that runs downhill from the gas if there is one, and otherwise the lowest, preferring those without side reactions. Each saddle has a negative curvature in DFT, and was followed down on both sides. A lower path, or another reaction altogether, may exist. Any barrier between the gas and the path's start wasn't searched for in DFT.", "zero_point_terms": "They are harmonic, from the vibrations of 15 atoms at and around the reacting bonds, with all the others held. Each is for r²SCAN+rVV10's own states, and needn't suit a method whose value is between others. None is given for a value whose free molecule isn't wholly among those atoms.", "warnings": "The optimiser's points go through the program's interface for dynamics, which can warn of a trajectory's energy whenever the search jumps to an unrelated structure. A real change of electronic state at a given structure shows against its single point, and is then listed as a doubt."}, "known_errors": ["This sort of step missed our check against measurements. Against 4 measured apparent activation energies, of silanes with silica's OH and of water with Al–CH₃, with zero-point terms added, r²SCAN+rVV10 was off by 0.27 eV on average (31% of their mean size), and too low in 2. On the same structures the error was 0.26 eV (30%) in HSE06-D3(BJ), 0.28 eV (33%) in rev-vdW-DF2, 0.48 eV (56%) in RPBE. Of 5 differences over 0.3 eV between those cases, r²SCAN+rVV10 had the right sign in 3, and was off by 0.45 eV (55%) on average. One reference was measured in supercritical CO₂, and one is our slope through two measured rates. No barrier of a metal precursor, or on a nitride, was checked. As a rough test of energies, one molecule's ligand exchanges in r²SCAN+rVV10 released this share of a whole cycle's measured heat, which includes the film's condensation: 72% for Al₂O₃.", "In 97 random steps of this kind, searched with one potential, a second search with twice the tries found a path more than 0.1 eV lower, or one with no barrier, in 16, where barriers averaged 0.9 eV. Three slower ones hadn't ended, and neither search can find a mechanism that wasn't among its routes.", "On our structures, mostly of non-metals, VASP's single points repeated 133 of r²SCAN+rVV10's barriers to 0.008 eV on average (1% of their mean size), and 159 reaction energies to 0.012 eV (1%). A finer k-mesh moved such values by under 0.01 eV on average (under 1%), and by 0.17 eV at most.", "Energies are electronic ones, extrapolated to no smearing, with no zero-point, thermal or entropy terms and no spin–orbit coupling. They hold for this slab and coverage, and the slab's size wasn't varied for this case."], "doubts": ["Some of these results are doubtful; see the notes after them."], "reacting_bonds": {"site_and_mechanism": "at an NH₂ bonded to one Al, with the proton of a neighbour, an NH₂ bonded to one Al", "bonds_to_form": ["H111–C150", "Al145–N103"], "bonds_to_break": ["N109–H111", "Al145–C150"]}, "outcome": "One saddle was found on the path.", "values": [{"quantity": "barrier", "definition": "The energy of the saddle less that of the adsorbed complex. The path itself starts 0.64 eV above the latter, and no barrier between those two was calculated.", "eV": {"r²SCAN+rVV10": 1.1, "HSE06-D3(BJ)": 1.15, "rev-vdW-DF2": 1.05, "RPBE": 0.94, "ωB97M-V": 1.28}, "agreement": "The slab's 4 methods with dispersion span 0.23 eV, or 21% of r²SCAN+rVV10's value.", "zero_point_term_to_add_eV": {"r²SCAN+rVV10": -0.11}}, {"quantity": "saddle's energy from the gas", "definition": "The energy of the saddle less that of the reactants apart. It's negative where the saddle lies below the gas's level.", "eV": {"r²SCAN+rVV10": -0.37, "HSE06-D3(BJ)": -0.39, "rev-vdW-DF2": -0.19, "RPBE": 0.76, "ωB97M-V": -0.18}, "agreement": "The slab's 4 methods with dispersion agree on the sign, and span 0.21 eV, or 57% of r²SCAN+rVV10's value. RPBE, without dispersion, has the opposite sign to r²SCAN+rVV10."}, {"quantity": "reverse barrier", "definition": "The energy of the saddle less that of the path's end.", "eV": {"r²SCAN+rVV10": 0.84, "HSE06-D3(BJ)": 0.84, "rev-vdW-DF2": 0.87, "RPBE": 1.04, "ωB97M-V": 1.04}, "agreement": "The slab's 4 methods with dispersion span 0.20 eV, or 24% of r²SCAN+rVV10's value.", "zero_point_term_to_add_eV": {"r²SCAN+rVV10": -0.08}}, {"quantity": "adsorption energy", "definition": "The energy of the adsorbed complex less that of the reactants apart. It's negative where the gas binds, before it reacts. Only places near the reacting sites were searched.", "eV": {"r²SCAN+rVV10": -1.47, "HSE06-D3(BJ)": -1.54, "rev-vdW-DF2": -1.24, "RPBE": -0.18, "ωB97M-V": -1.46}, "agreement": "The slab's 4 methods with dispersion agree on the sign, and span 0.30 eV, or 20% of r²SCAN+rVV10's value. RPBE, without dispersion, has the same sign as r²SCAN+rVV10."}, {"quantity": "reaction energy", "definition": "The energy of the products apart less that of the reactants apart. It's negative where the step releases energy. The surface after was relaxed from this path's end, and may not be in its lowest form.", "eV": {"r²SCAN+rVV10": -1.27, "HSE06-D3(BJ)": -1.28, "rev-vdW-DF2": -1.17, "RPBE": -0.65, "ωB97M-V": -1.26}, "agreement": "The slab's 4 methods with dispersion agree on the sign, and span 0.11 eV, or 9% of r²SCAN+rVV10's value. RPBE, without dispersion, has the same sign as r²SCAN+rVV10."}, {"quantity": "reaction energy to the lowest product found", "definition": "The same equation's energy, to the lowest product of a separate search over sites and conformers, which a learned potential proposed and DFT relaxed. No path to that product was calculated. This case's series take this value. Its route or site, before it relaxed: at an NH bonded to three Al, with the proton of a neighbour, an NH₂ bonded to one Al. In it N94 is bonded to Al75, Al77, Al88 and Al145; N103 is bonded to H104, H118, Al87 and Al145; H118 is bonded to N103; Al145 is bonded to N94, N103, C150 and C154.", "eV": {"r²SCAN+rVV10": -2.6, "HSE06-D3(BJ)": -2.7, "rev-vdW-DF2": -2.35, "RPBE": -1.39, "ωB97M-V": -2.61}, "agreement": "The slab's 4 methods with dispersion agree on the sign, and span 0.35 eV, or 13% of r²SCAN+rVV10's value. RPBE, without dispersion, has the same sign as r²SCAN+rVV10."}, {"quantity": "reaction energy before anything leaves", "definition": "The energy of the path's end less that of the reactants apart.", "eV": {"r²SCAN+rVV10": -1.21, "HSE06-D3(BJ)": -1.24, "rev-vdW-DF2": -1.06, "RPBE": -0.27, "ωB97M-V": -1.22}, "agreement": "The slab's 4 methods with dispersion agree on the sign, and span 0.18 eV, or 15% of r²SCAN+rVV10's value. RPBE, without dispersion, has the same sign as r²SCAN+rVV10."}, {"quantity": "desorption energy of what leaves", "definition": "The energy of the products apart less that of the path's end. It includes the surface's relaxation afterwards, and no barrier to it was searched for.", "eV": {"r²SCAN+rVV10": -0.05, "HSE06-D3(BJ)": -0.05, "rev-vdW-DF2": -0.11, "RPBE": -0.37, "ωB97M-V": -0.04}, "agreement": "The slab's 4 methods with dispersion agree on the sign, and span 0.07 eV. RPBE, without dispersion, has the same sign as r²SCAN+rVV10.", "zero_point_term_to_add_eV": {"r²SCAN+rVV10": -0.04}}], "rate_constants": {"about": "log₁₀ of rates in s⁻¹ over one saddle at one site, by harmonic transition-state theory. Each takes its method's energies, and r²SCAN+rVV10's quantum vibrations of the atoms that the zero-point terms cover, with those under 50 cm⁻¹ raised to that. The spread is that of the methods with dispersion. It isn't the whole error, since tunnelling, other paths, anharmonic motion and the other atoms' entropy are left out. None is given where a barrier is too low for the theory, or from a molecule that the method binds by under 3kT. They haven't been checked against measurements, and aren't rates of growth or etching.", "tables": [{"of": "From the adsorbed complex over the saddle. The molecule can desorb instead, so this doesn't rank gases by how readily they react.", "rates": [{"celsius": 100, "log10_per_second": {"r²SCAN+rVV10": -1.1, "HSE06-D3(BJ)": -1.7, "rev-vdW-DF2": -0.4, "RPBE": 1.0, "ωB97M-V": -3.6}, "spread_in_decades": 3.2}, {"celsius": 200, "log10_per_second": {"r²SCAN+rVV10": 1.7, "HSE06-D3(BJ)": 1.2, "rev-vdW-DF2": 2.3, "RPBE": null, "ωB97M-V": -0.2}, "spread_in_decades": 2.5}, {"celsius": 300, "log10_per_second": {"r²SCAN+rVV10": 3.6, "HSE06-D3(BJ)": 3.1, "rev-vdW-DF2": 4.0, "RPBE": null, "ωB97M-V": 1.9}, "spread_in_decades": 2.1}, {"celsius": 400, "log10_per_second": {"r²SCAN+rVV10": 4.9, "HSE06-D3(BJ)": 4.5, "rev-vdW-DF2": 5.2, "RPBE": null, "ωB97M-V": 3.5}, "spread_in_decades": 1.7}]}]}, "states": {"about": "All of these are r²SCAN+rVV10's, unless a key names another method. An atom's number is its place in the cell, and a bonded neighbour is any atom within about 1.3 times the sum of the covalent radii, which at a saddle can be a mere contact. Energies count from the surface before the step, with any arriving gas far away. An imaginary wavenumber is from DFT's curvature along a direction that the optimiser's model gave, so its size is a lower limit. Stiff vibrations are the harmonic ones above 1300 cm⁻¹, of the atoms around the reacting bonds alone. A slab's gap and edges are those of the whole thin slab at its k-points, surface states and underside included, so they aren't the material's own. Where a molecule has no bound empty level, its LUMO is a state of its box. The dipole is the whole cell's, and is positive where its positive end is on top.", "in_order": [{"state": "the surface before the step", "is": "a minimum", "lengths_Å": {"N109–H111": 1.01}, "stiff_vibrations_per_cm": [1570, 1587, 3472, 3483, 3580, 3585], "bonded_neighbours_Å": {"N103": "H105 1.01, H104 1.01, Al87 1.83", "N109": "H111 1.01, H110 1.01, Al89 1.83", "H111": "N109 1.01"}, "bader_charges_e": {"N103": -1.55, "N109": -1.55, "H111": 0.35}, "gap_eV": {"r²SCAN+rVV10": 4.15, "HSE06-D3(BJ)": 4.92}, "band_edges_from_the_vacuum_eV": {"r²SCAN+rVV10": {"highest_filled": -5.27, "lowest_empty": -1.12}, "HSE06-D3(BJ)": {"highest_filled": -5.92, "lowest_empty": -1.0}}, "dipole_e_Å": 0.0}, {"state": "the arriving gas", "is": "a molecule of AlC₃H₉", "lengths_Å": {"Al145–C150": 1.95}, "stiff_vibrations_per_cm": [1443, 1446, 3004, 3067, 3096], "bonded_neighbours_Å": {"Al145": "C146 1.95, C150 1.95, C154 1.95", "C150": "H151 1.09, H152 1.09, H153 1.10, Al145 1.95"}, "bader_charges_e": {"Al145": 2.35, "C150": -0.75}, "homo_lumo_gap_eV": {"r²SCAN+rVV10": 5.74, "HSE06-D3(BJ)": 6.39}}, {"state": "the adsorbed complex", "is": "a minimum off the path, the lowest that was found with the gas whole, which may lie at another site", "energy_eV": -1.47, "lengths_Å": {"Al145–C150": 1.97, "Al145–N103": 2.04, "Al145–H105": 2.44}, "bonded_neighbours_Å": {"N103": "H105 1.02, H104 1.02, Al87 1.90, Al145 2.04", "H105": "N103 1.02", "Al145": "C150 1.97, C154 2.00, C146 2.00, N103 2.04", "C150": "H153 1.09, H151 1.10, H152 1.10, Al145 1.97"}, "bader_charges_e": {"N103": -1.64, "H105": 0.39, "Al145": 2.41, "C150": -0.7, "sum over the atoms from the gas": 0.01}, "gap_eV": {"r²SCAN+rVV10": 3.9, "HSE06-D3(BJ)": 4.62}, "dipole_e_Å": -0.59}, {"state": "the path's start", "is": "a minimum", "energy_eV": -0.83, "lengths_Å": {"H111–C150": 2.33, "Al145–N103": 1.93, "N109–H111": 1.02, "Al145–C150": 2.02}, "other_bonds_since_the_reactants": "H104–N109 formed, and N103–H104 parted"}, {"state": "the saddle", "is": "a saddle", "energy_eV": -0.37, "lengths_Å": {"H111–C150": 1.44, "Al145–N103": 1.86, "N109–H111": 1.32, "Al145–C150": 2.16}, "angles_deg": {"N109–H111–C150": 170, "Al145–C150–H111": 72, "C150–Al145–N103": 111}, "imaginary_wavenumber_per_cm": 1123, "bonded_neighbours_Å": {"N103": "H105 1.02, Al87 1.80, Al145 1.86", "N109": "H104 1.02, H110 1.02, H111 1.32, Al89 1.88", "H111": "N109 1.32", "Al145": "N103 1.86, C146 1.98, C154 1.99, C150 2.16", "C150": "H153 1.10, H152 1.10, H151 1.10, Al145 2.16"}, "bader_charges_e": {"N103": -1.95, "N109": -1.47, "H111": 0.4, "Al145": 2.43, "C150": -0.62}, "gap_eV": {"r²SCAN+rVV10": 3.33, "HSE06-D3(BJ)": 4.02}, "dipole_e_Å": -0.55, "other_bonds_since_the_reactants": "H104–N109 formed, and N103–H104 parted"}, {"state": "the path's end", "is": "a minimum", "energy_eV": -1.21, "lengths_Å": {"H111–C150": 1.1, "Al145–N103": 1.8, "N109–H111": 2.98, "Al145–C150": 2.95}, "bonded_neighbours_Å": {"N103": "H105 1.03, Al145 1.80, Al87 1.83", "N109": "H110 1.01, H104 1.01, Al89 1.83", "H111": "C150 1.10", "Al145": "N103 1.80, C146 1.96, C154 1.96", "C150": "H152 1.09, H153 1.09, H151 1.09, H111 1.10"}, "bader_charges_e": {"N103": -2.0, "N109": -1.54, "H111": -0.03, "Al145": 2.4, "C150": -0.03}, "gap_eV": {"r²SCAN+rVV10": 4.14, "HSE06-D3(BJ)": 4.89}, "dipole_e_Å": -0.1, "other_bonds_since_the_reactants": "H104–N109 formed, and N103–H104 parted"}, {"state": "the surface after the step", "is": "a minimum", "lengths_Å": {"Al145–N103": 1.79}, "stiff_vibrations_per_cm": [1586, 3420, 3443, 3568], "bonded_neighbours_Å": {"N103": "H105 1.02, Al145 1.79, Al87 1.84", "N109": "H110 1.01, H104 1.02, Al89 1.83", "Al145": "N103 1.79, C146 1.95, C154 1.96"}, "bader_charges_e": {"N103": -1.98, "N109": -1.54, "Al145": 2.38}, "gap_eV": {"r²SCAN+rVV10": 4.11, "HSE06-D3(BJ)": 4.89}, "band_edges_from_the_vacuum_eV": {"r²SCAN+rVV10": {"highest_filled": -5.47, "lowest_empty": -1.36}, "HSE06-D3(BJ)": {"highest_filled": -6.12, "lowest_empty": -1.23}}, "dipole_e_Å": -0.1, "other_bonds_since_the_reactants": "H104–N109 formed, and N103–H104 parted"}, {"state": "the leaving gas", "is": "a molecule of CH₄", "lengths_Å": {"H111–C150": 1.09}, "bonded_neighbours_Å": {"H111": "C150 1.09", "C150": "H152 1.09, H151 1.09, H111 1.09, H153 1.09"}, "bader_charges_e": {"H111": -0.01, "C150": 0.02}, "homo_lumo_gap_eV": {"r²SCAN+rVV10": 9.74, "HSE06-D3(BJ)": 10.18}}]}, "structures": {"about": "Positions in Å of the reacting groups and the atoms that hold them, with the vacuum along +z. The slab is periodic in its plane, so two bonded atoms may be printed a cell apart. The minima and saddles are r²SCAN+rVV10's.", "the path's start": "Al87 0.60 8.74 17.61; Al89 3.33 10.24 17.47; N103 0.95 8.40 19.35; H104 2.55 9.04 19.48; H105 0.95 7.42 19.63; N109 3.36 9.76 19.33; H110 4.27 9.49 19.70; H111 3.08 10.54 19.92; Al145 0.27 9.24 20.95; C146 0.80 8.03 22.43; H147 0.36 7.03 22.32; H148 0.48 8.39 23.41; H149 1.88 7.89 22.50; C150 1.10 11.08 21.02; H151 0.46 11.78 21.56; H152 1.19 11.49 20.00; H153 2.09 11.15 21.51; C154 -1.72 9.54 20.84; H155 -1.97 9.90 19.84; H156 -2.34 8.66 21.05; H157 -2.02 10.32 21.55", "the saddle": "Al87 0.60 8.74 17.58; Al89 3.32 10.22 17.51; N103 0.89 8.17 19.27; H104 3.22 8.76 19.54; H105 0.33 7.32 19.41; N109 3.39 9.74 19.32; H110 4.25 10.06 19.76; H111 2.42 10.25 20.06; Al145 0.90 8.94 20.96; C146 2.17 8.04 22.18; H147 1.88 7.00 22.34; H148 2.20 8.50 23.18; H149 3.20 8.02 21.82; C150 1.48 11.01 20.84; H151 1.37 11.00 21.94; H152 0.54 11.37 20.43; H153 2.21 11.81 20.67; C154 -0.95 9.21 21.65; H155 -1.59 9.69 20.89; H156 -1.44 8.28 21.94; H157 -0.98 9.86 22.53", "the path's end": "Al87 0.60 8.74 17.58; Al89 3.33 10.22 17.54; N103 0.73 8.10 19.29; H104 2.90 8.86 19.52; H105 -0.03 7.40 19.29; N109 3.53 9.60 19.24; H110 3.64 10.22 20.04; H111 1.08 10.80 20.43; Al145 0.80 8.41 21.06; C146 2.40 7.95 22.10; H147 2.43 6.86 22.22; H148 2.38 8.37 23.11; H149 3.35 8.23 21.65; C150 1.25 11.31 21.38; H151 1.73 10.65 22.11; H152 0.30 11.66 21.77; H153 1.90 12.15 21.17; C154 -0.88 8.70 22.03; H155 -1.60 9.29 21.46; H156 -1.37 7.75 22.28; H157 -0.72 9.21 22.99"}, "notes_on_the_results": {"doubts": ["The path's start lies 0.64 eV above the adsorbed complex. No path up to it was converged, so a higher saddle may lie there. Or a much easier way may start from that complex.", "The products apart lie below the path's end, so the surface or the molecule has rearranged, and the desorption energy is no plain binding energy.", "By the path's start, N103–H104 parted too. The equation doesn't show that, and the energies include it."]}, "run_times": ["search for the step's paths with the learned potential PET-MAD and D3(BJ) (157 atoms): 8,235 s on 16 vCPUs (AMD EPYC).", "first guesses at the step's saddles with the learned potential PET-MAD and D3(BJ) (157 atoms): 606 s on 16 vCPUs (AMD EPYC).", "searches for saddles and their ends with a learned potential, and not DFT, 3 runs (157 atoms): 45 to 178 s each on one shared H100.", "turning groups about their bonds, with no energies: 3 s on 4 vCPUs (AMD EPYC).", "relaxations with a learned potential, and not DFT, 2 runs (152 to 157 atoms): 31 to 60 s each on one shared H100.", "checks of the proposed structures with the learned potential PET-MAD and D3(BJ), 2 runs (157 atoms): 57 to 771 s each on 8 vCPUs (AMD EPYC).", "r²SCAN+rVV10 relaxation in our DFT code, with the learned potential PET-MAD choosing the steps, 11 runs (144 to 157 atoms): 27 to 112 s each on 16 vCPUs (AMD EPYC).", "r²SCAN+rVV10 single point in our DFT code, with a search for lower electronic states, 14 runs (144 to 157 atoms): 28 to 56 s each on 16 vCPUs (AMD EPYC).", "r²SCAN+rVV10 relaxation of a molecule in our DFT code, with the learned potential PET-MAD choosing the steps, 3 runs (5 to 13 atoms): 12 to 20 s each on 8 vCPUs (AMD EPYC).", "r²SCAN+rVV10 single point of a molecule in our DFT code, with a search for lower electronic states, 3 runs (5 to 13 atoms): 12 to 33 s each on 8 vCPUs (AMD EPYC).", "r²SCAN+rVV10 search for saddles and their ends in our DFT code, with the learned potential PET-MAD choosing the steps (157 atoms): 914 s on 16 vCPUs (AMD EPYC).", "search for the lowest product with the learned potential PET-MAD and D3(BJ) (157 atoms): 572 s on 16 vCPUs (AMD EPYC).", "rev-vdW-DF2 single point in our DFT code, with a search for lower electronic states, 2 runs (144 to 152 atoms): 37 to 40 s each on 16 vCPUs (AMD EPYC).", "RPBE single point in our DFT code, with a search for lower electronic states, 2 runs (144 to 152 atoms): 16 to 17 s each on 16 vCPUs (AMD EPYC).", "HSE06-D3(BJ) single point in our DFT code, with a search for lower electronic states, 2 runs (144 to 152 atoms): 13 to 16 s each on one H200.", "ωB97M-V single point in our DFT code, with a search for lower electronic states, 2 runs (144 to 152 atoms): 23 to 29 s each on one H200.", "rev-vdW-DF2 single point of a molecule in our DFT code, with a search for lower electronic states, 2 runs (5 to 13 atoms): 13 to 16 s each on 8 vCPUs (AMD EPYC).", "RPBE single point of a molecule in our DFT code, with a search for lower electronic states, 2 runs (5 to 13 atoms): 7 to 9 s each on 8 vCPUs (AMD EPYC).", "HSE06-D3(BJ) single point of a molecule in our DFT code, with a search for lower electronic states, 2 runs (5 to 13 atoms): 11 to 20 s each on 8 vCPUs (AMD EPYC).", "ωB97M-V single point of a molecule in our DFT code, with a search for lower electronic states, 2 runs (5 to 13 atoms): 33 to 58 s each on 8 vCPUs (AMD EPYC).", "rev-vdW-DF2 single points on 4 structures in our DFT code, with a search for lower electronic states (157 atoms): 116 s on 16 vCPUs (AMD EPYC).", "RPBE single points on 4 structures in our DFT code, with a search for lower electronic states (157 atoms): 65 s on 16 vCPUs (AMD EPYC).", "HSE06-D3(BJ) single points on 4 structures in our DFT code, with a search for lower electronic states (157 atoms): 48 s on one H200.", "ωB97M-V single points on 4 structures in our DFT code, with a search for lower electronic states (157 atoms): 93 s on one H200.", "r²SCAN+rVV10 force constants by finite differences in our DFT code, 5 runs (144 to 157 atoms): 197 to 619 s each on 16 vCPUs (AMD EPYC).", "r²SCAN+rVV10 force constants by finite differences in our DFT code, 2 runs (5 to 13 atoms): 52 to 132 s each on 8 vCPUs (AMD EPYC)."]}